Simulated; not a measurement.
{"formula": "CsI2Br", "space_group": "Pnma", "property": "effective masses", "method": {"name": "r²SCAN+rVV10 without spin–orbit coupling or phonons, as the bare bands' conductivity masses, averaged over each edge's carriers at 300 K", "program": "The DFT code and BoltzTraP2 26.3.1", "known_error": "We have no test on bands as narrow as its holes', whose masses depend strongly on the functional, and whose real carriers often hop as small polarons, while in our tests the electrons' masses of 12 semiconductors were 8% off HSE06's."}, "notes": ["A carrier's mass is the harmonic mean over directions.", "The distance to the next band is the least at one k-point, among the states within 0.1 eV of the edge.", "Spin–orbit coupling on its heavy atoms can change the masses markedly.", "Coordinates of k are in the reciprocal axes of the conventional cell.", "The remaining notes are on the crystal's structure and ground state.", "The gap of a halide in r²SCAN+rVV10 is typically 25 to 35% too narrow, by our tests.", "With spin–orbit coupling a gap in r²SCAN+rVV10 is usually too narrow, so it needn't be nearer the real one than the gap without."], "values": {"electron_mass_mₑ": 2.3, "electron_masses_by_direction_mₑ": {"along a": 1.3, "along c": 2.7, "along b": 5.7}, "electron_density_of_states_mass_mₑ": 3.3, "effective_density_of_conduction_states_at_300_K_per_cm3": 1.5e+20, "conduction_bottom_at": "zone-boundary point k = (0, 0, 0.5)", "distance_to_the_next_conduction_band_eV": 0.0, "hole_mass_mₑ": 4.8, "hole_masses_by_direction_mₑ": {"along a": 2.2, "along c": 11, "along b": 12}, "hole_density_of_states_mass_mₑ": 9.7, "effective_density_of_valence_states_at_300_K_per_cm3": 7.6e+20, "valence_top_at": "near k = (0, 0.3, 0)", "distance_to_the_next_valence_band_eV": 0.0}, "structure": {"cell": {"a": 10.803, "b": 6.544, "c": 9.627}, "sites": [["Cs", "4c", 0.1642, 0.25, 0.0456], ["I", "4c", 0.1277, 0.25, 0.5476], ["I", "4c", 0.4254, 0.25, 0.7653], ["Br", "4c", 0.3365, 0.25, 0.3632]], "relaxed_in": "r²SCAN+rVV10", "starting_structure": "a calculated one from the Materials Project"}, "ground_state": {"method": "r²SCAN+rVV10", "program": "dft", "energy_above_hull_meV_per_atom": 0, "magnetic_order": "none"}, "notes_on_the_results": {"notes": ["Two bands meet at the conduction bottom, to within 5 meV."]}, "run_times": {"this_property": ["r²SCAN+rVV10 single point with band energies, 6 runs (16 atoms, 16 k-points): from 12 s (bands at 24 k-points) to 61 s (bands at 320 k-points) on 16 vCPUs (AMD EPYC), summing to 3.8 min.", "r²SCAN+rVV10 single point with band energies (16 atoms, 16 k-points, bands at 1 k-point): 9 s on 4 vCPUs (AMD EPYC).", "BoltzTraP2, band interpolation and Boltzmann transport (16 atoms, 12 bands, 484 irreducible k-points): 12 s on 4 vCPUs (AMD EPYC).", "Together these used 62 vCPU-minutes."]}}